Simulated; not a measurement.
{"formula": "YIrGe", "space_group": "P-62m", "property": "plasma frequency and Fermi velocity", "method": {"name": "r²SCAN", "program": "The DFT code and BoltzTraP2 26.3.1", "known_error": "In our tests on 28 metals, its plasma frequencies missed the measured ones by 13% in the median and were mostly too high, most of all in the magnets Fe and FeSn, at 1.7 and 2.6 times the measured."}, "notes": ["BoltzTraP2 interpolated the bands from 126 irreducible k-points. The sums over the Fermi surface are at 300 K, without spin–orbit coupling. The plasma frequency is Drude's, unscreened. All electrons are taken to have one mean free path λ, which isn't calculated. Correlations that make electrons heavier are left out."], "caution": "Some of these results are doubtful; see the notes after them.", "values": {"plasma_frequency_eV": 4.3, "rms_fermi_velocity_1e5_m_per_s": 6.89, "resistivity_times_mean_free_path_1e-16_ohm_m2": 19.5, "lowest_plasma_frequency_eV": 1.59, "highest_plasma_frequency_eV": 7.1, "resistivity_times_mean_free_path_along_best_axis_1e-16_ohm_m2": 7.56, "resistivity_times_mean_free_path_along_worst_axis_1e-16_ohm_m2": 94.0}, "structure": {"cell": {"a": 6.885, "c": 4.028}, "sites": [["Y", "3f", 0.4173, 0, 0], ["Ir", "3g", 0.7625, 0, 0.5], ["Ge", "1a", 0, 0, 0], ["Ge", "2d", "1/3", "2/3", 0.5]], "relaxed_in": "r²SCAN", "starting_structure": "a calculated one from the Open Quantum Materials Database"}, "ground_state": {"method": "r²SCAN", "program": "dft", "energy_above_hull_meV_per_atom": 32, "magnetic_order": "none"}, "notes_on_the_results": {"notes": ["The plasma frequency is 1.59 eV in the ab plane and 7.10 along c, with a root mean square of 4.30. On their own k-mesh, these sums have 0.27 states per eV and atom at the Fermi level.", "The resistivity times λ is 94.0 × 10⁻¹⁶ Ω m² in the ab plane and 7.56 along c, with a harmonic mean of 19.5.", "Its free electrons move almost only along one direction. Such a metal often opens a gap by a Peierls distortion, which needs a larger cell or less symmetry than the relaxation allows.", "The remaining notes are on the crystal's structure and ground state.", "The crystal lies 32 meV per atom above another structure of this formula, one from the Materials Project in space group Pnma."]}, "run_times": {"this_property": ["r²SCAN single point with band energies, 2 runs (9 atoms, 360 k-points): 16 s (bands at 56 k-points) and 23 s (bands at 126 k-points) on 4 vCPUs (AMD EPYC).", "r²SCAN single point with band energies (9 atoms, 360 k-points, bands at 320 k-points): 51 s on 16 vCPUs (Intel Xeon).", "BoltzTraP2, band interpolation and Boltzmann transport, 2 runs (9 atoms, 5 bands): 4 s (56 irreducible k-points) and 5 s (126 irreducible k-points) on 4 vCPUs (AMD EPYC).", "Together these used 17 vCPU-minutes."]}}